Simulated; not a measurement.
{"material": "amorphous SiO₂/largely crystalline HfO₂ with an oxide layer of 50% In and 50% Mo", "family": "dipole layers between amorphous silica and largely crystalline hafnia", "design": {"dopant": "Mo", "codopant": "In", "share": 50}, "added_cations_1e14_per_cm2": {"In": 3.63, "Mo": 3.63}, "method": "Learned potentials made this structure. NEP89 quenched the two films, and PET-MAD relaxed them, and then, with every mass set to 25 u, melted the middle of the stack at 5000 K, held it at 3200 K for 4.5 ps, cooled it to 1400 K in 9 ps and then to 100 K, and relaxed it. r²SCAN at 500 eV (PAW, Γ point, dipole correction) then relaxed it for up to 12 steps, towards 0.12 eV/Å. Atoms tagged 0 stayed where the potentials put them, and those tagged 2 moved as one body. The undoped stacks' and crystalline oxides' values were calculated beforehand in the DFT code, with the same PAW files. A threshold shift is the vacuum step of a blank, which is the same stack with a layer of HfO₂, less this stack's.", "check_against_measurements": "This method missed its check: for six elements, differences between mean shifts were 0.32 V off, where 0.25 was allowed and predicting no change gives 0.44. That supports a large change's direction, and not its size. The other quantities are unchecked. No measured shift was compared for In. No measured shift was compared for Mo.", "limits": "There is no silicon channel, gate metal or fixed charge, and the layer was put at the interface by hand. The potentials have no explicit long-range electrostatics. PET-MAD's energies favour large dipoles more than r²SCAN's do, so it probably exaggerates differences between layers. The slab's free faces can set its gap. The melt's height is fixed by an assumed volume for each oxide, which the added thickness mostly repeats.", "note": "This is one small glass. Its step scatters from glass to glass by 0.6 to 1.2 V, depending on the layer, so only the mean of many is a prediction. A state's shares are as the DFT code divides it among the atoms, and another division would give other shares.", "zero_of_the_shifts": "The blank only adds HfO₂ to HfO₂, which should shift nothing, yet its vacuum step lies 0.26 ± 0.05 V from that of the stack with no layer, for an unknown cause. So the zero of these shifts is unsure by about that much, and those from the blank were mostly more negative than the measured ones. This layer's mean shift is negative from the blank and positive from the stack with no layer, so the calculation doesn't show which way it moves a threshold.", "threshold_shift_of_all_cells_V": {"mean": -0.236, "standard_error": 0.079, "cells": 126, "mean_from_the_stack_with_no_layer": 0.022}, "r2SCAN": {"vacuum_step_hafnia_less_silica_eV": -1.876, "slab_gap_eV": 2.822, "highest_filled_state_shares": {"O": 0.97, "Si": 0.0, "Hf": 0.0, "In": 0.0, "Mo": 0.03}, "lowest_empty_state_shares": {"O": 0.36, "Si": 0.02, "Hf": 0.0, "In": 0.07, "Mo": 0.55}, "threshold_shift_V": 0.231, "largest_force_left_eV_per_angstrom": 0.109, "dopants": {"In": {"effective_coordination_number": 4.49, "oxygen_bond_angstrom": 2.101, "share_of_its_oxygens_on_Si": 0.0, "share_of_its_oxygens_on_Hf": 0.56}, "Mo": {"effective_coordination_number": 4.03, "oxygen_bond_angstrom": 1.778, "share_of_its_oxygens_on_Si": 0.12, "share_of_its_oxygens_on_Hf": 0.24}}, "Si_O_Si_bridges": 47, "oxygens_on_one_Si": 2, "O_O_bonds": 0}, "structure_from_the_learned_potentials": {"cell_angstrom": [10.5, 10.5, 30.0], "elements": "O O O O O O Si Si Si O O O Si O Si Si Si Si O O O O O Si O O O Si O O Si O O O Si O O O Si O O Si O O O O O Si Si O Si O O O O O Si O O Si O Si O Si Si Si O O Si O O O O Hf Hf O Hf Hf O O Hf O O O Hf O O O O O O O Hf O Hf O O O O O Hf Hf O O O Hf Hf Hf O Hf O Hf O O O Hf O Hf O O O O O Hf O O O O O Hf O O Hf O Hf O O O Hf O O Hf Hf O O O In O O O In In Mo O O O O In O Mo Mo O O O O O O O O Mo", "tags": "11001100000011010001100001110101101101101100000100001011100001010101011112222112122221212122212121222122211211112112121221211112221211111111221211111111111111111111111111", "positions_angstrom": [[6.713, 2.842, 16.72], [2.817, 5.468, 10.638], [2.245, 6.961, 5.945], [9.739, 0.756, 5.158], [1.04, 1.234, 11.16], [7.517, 10.09, 9.773], [4.377, 3.445, 6.726], [8.325, 4.834, 6.506], [2.793, 5.748, 6.873], [3.972, 4.904, 6.094], [1.731, 2.239, 8.796], [9.006, 8.667, 5.486], [5.252, 10.263, 12.034], [4.366, 9.025, 12.56], [6.05, 4.673, 8.734], [8.02, 0.122, 11.253], [5.438, 9.182, 6.562], [8.047, 7.608, 6.283], [8.058, 1.578, 6.929], [3.181, 2.724, 11.063], [3.549, 7.891, 10.408], [2.16, 9.079, 7.695], [0.265, 2.458, 6.735], [9.608, 6.411, 8.517], [4.755, 3.789, 8.286], [7.144, 3.873, 9.621], [2.613, 7.022, 12.701], [0.577, 10.193, 11.213], [3.973, 8.956, 5.887], [5.218, 0.218, 17.3], [6.451, 1.424, 6.806], [7.963, 1.74, 11.141], [4.198, 3.389, 13.521], [10.213, 9.863, 7.365], [9.944, 4.834, 11.076], [0.536, 3.712, 10.573], [1.187, 9.284, 5.288], [5.365, 5.899, 9.603], [4.442, 2.616, 12.118], [9.506, 5.06, 7.619], [9.352, 5.888, 9.991], [1.968, 5.697, 12.037], [5.422, 9.258, 8.205], [1.712, 4.614, 7.345], [3.032, 2.526, 6.612], [6.487, 8.022, 6.156], [5.645, 2.652, 6.094], [3.798, 6.43, 9.726], [9.346, 2.083, 6.069], [3.34, 6.514, 8.185], [2.411, 8.58, 6.159], [6.914, 4.845, 7.353], [6.854, 10.076, 12.273], [8.411, 7.38, 7.892], [0.537, 9.532, 9.763], [9.509, 10.136, 11.7], [1.665, 2.521, 10.411], [0.404, 7.352, 8.288], [8.251, 6.157, 5.569], [1.647, 2.975, 7.367], [6.047, 0.08, 6.003], [3.042, 8.366, 11.903], [5.942, 1.275, 8.339], [7.392, 3.248, 11.09], [10.173, 9.781, 5.744], [6.01, 10.386, 9.192], [8.738, 3.546, 5.585], [5.008, 10.482, 10.44], [0.667, 8.96, 8.309], [5.872, 3.248, 11.675], [1.749, 9.36, 11.976], [4.658, 1.114, 12.657], [0.741, 1.656, 18.79], [2.026, 4.412, 23.31], [9.023, 4.406, 23.316], [0.274, 0.271, 23.018], [0.279, 6.996, 24.411], [7.263, 8.019, 20.754], [3.823, 9.27, 19.231], [7.277, 5.521, 23.031], [8.868, 0.069, 19.264], [7.277, 0.272, 23.025], [5.528, 5.852, 24.842], [0.258, 2.993, 22.827], [3.775, 1.743, 24.411], [5.556, 9.363, 21.182], [2.024, 0.603, 24.828], [2.009, 4.386, 12.987], [5.523, 3.04, 24.795], [0.24, 9.558, 19.307], [2.034, 8.296, 24.774], [3.793, 8.245, 22.822], [0.27, 1.744, 24.41], [5.505, 6.848, 20.917], [3.784, 6.998, 24.41], [0.359, 5.881, 11.921], [9.03, 8.293, 24.788], [7.305, 4.124, 19.304], [2.03, 5.856, 24.834], [2.017, 3.042, 24.777], [5.529, 9.658, 23.306], [0.214, 8.091, 20.715], [9.026, 0.598, 24.836], [3.778, 0.272, 23.016], [5.534, 8.294, 24.786], [7.304, 2.696, 20.714], [5.53, 0.079, 19.536], [5.529, 4.407, 23.319], [4.128, 7.914, 16.62], [3.839, 2.707, 20.717], [2.075, 4.129, 21.016], [5.595, 5.349, 19.513], [5.52, 0.598, 24.834], [9.041, 4.11, 21.19], [2.288, 10.252, 17.312], [7.273, 1.744, 24.418], [7.148, 1.332, 19.153], [9.025, 9.657, 23.309], [7.212, 9.298, 19.143], [9.032, 5.85, 24.84], [3.783, 2.993, 22.829], [0.09, 4.11, 19.181], [3.781, 5.52, 23.026], [2.053, 0.109, 19.424], [4.34, 3.775, 19.006], [5.523, 4.119, 21.209], [7.308, 8.591, 15.841], [9.016, 3.041, 24.794], [7.271, 2.991, 22.833], [2.027, 9.662, 23.302], [8.935, 9.395, 21.118], [0.275, 5.518, 23.025], [3.735, 7.92, 20.721], [10.071, 9.127, 15.007], [0.336, 2.704, 20.672], [8.979, 6.856, 21.006], [5.714, 5.585, 17.343], [2.047, 9.394, 21.143], [1.778, 5.487, 19.502], [0.164, 6.673, 19.17], [0.273, 8.243, 22.825], [7.281, 6.998, 24.417], [8.974, 5.425, 19.548], [7.283, 8.242, 22.828], [9.051, 0.074, 17.283], [5.513, 1.562, 21.0], [3.719, 5.848, 16.933], [2.026, 4.812, 17.616], [3.946, 3.538, 16.076], [3.675, 6.363, 19.167], [0.83, 3.095, 17.298], [7.1, 7.076, 17.068], [8.677, 9.872, 15.624], [8.62, 4.143, 11.73], [7.732, 4.556, 14.758], [9.486, 2.99, 16.37], [1.955, 6.926, 20.968], [4.868, 2.391, 17.465], [3.815, 1.337, 19.101], [8.017, 3.97, 16.314], [3.82, 9.681, 16.595], [8.209, 0.624, 14.576], [2.055, 1.575, 20.939], [9.145, 1.593, 20.646], [2.797, 5.639, 15.074], [7.287, 6.695, 19.141], [3.722, 10.178, 14.998], [8.581, 5.472, 17.297], [1.513, 2.912, 15.294], [2.82, 3.926, 14.631]]}, "structure_after_r2SCAN": {"cell_angstrom": [10.5, 10.5, 30.0], "elements": "O O O O O O Si Si Si O O O Si O Si Si Si Si O O O O O Si O O O Si O O Si O O O Si O O O Si O O Si O O O O O Si Si O Si O O O O O Si O O Si O Si O Si Si Si O O Si O O O O Hf Hf O Hf Hf O O Hf O O O Hf O O O O O O O Hf O Hf O O O O O Hf Hf O O O Hf Hf Hf O Hf O Hf O O O Hf O Hf O O O O O Hf O O O O O Hf O O Hf O Hf O O O Hf O O Hf Hf O O O In O O O In In Mo O O O O In O Mo Mo O O O O O O O O Mo", "tags": "11001100000011010001100001110101101101101100000100001011100001010101011112222112122221212122212121222122211211112112121221211112221211111111221211111111111111111111111111", "positions_angstrom": [[7.047, 3.541, 17.2], [2.816, 5.529, 10.7], [2.245, 6.961, 5.945], [9.739, 0.756, 5.158], [1.031, 1.273, 11.132], [7.504, 10.101, 9.789], [4.377, 3.445, 6.726], [8.325, 4.834, 6.506], [2.793, 5.748, 6.873], [3.972, 4.904, 6.094], [1.731, 2.239, 8.796], [9.006, 8.667, 5.486], [5.261, 10.333, 12.055], [4.356, 9.11, 12.59], [6.05, 4.673, 8.734], [8.007, 0.165, 11.253], [5.438, 9.182, 6.562], [8.047, 7.608, 6.283], [8.058, 1.578, 6.929], [3.154, 2.808, 11.182], [3.585, 7.927, 10.415], [2.16, 9.079, 7.695], [0.265, 2.458, 6.735], [9.608, 6.411, 8.517], [4.755, 3.789, 8.286], [7.134, 3.89, 9.64], [2.577, 7.153, 12.712], [0.567, 10.241, 11.189], [3.973, 8.956, 5.887], [5.406, 0.859, 17.697], [6.451, 1.424, 6.806], [7.918, 1.779, 11.14], [4.278, 3.403, 13.702], [10.213, 9.863, 7.365], [9.966, 4.847, 11.105], [0.564, 3.746, 10.583], [1.187, 9.284, 5.288], [5.356, 5.898, 9.607], [4.44, 2.7, 12.226], [9.506, 5.06, 7.619], [9.413, 5.91, 10.01], [1.992, 5.78, 12.116], [5.422, 9.258, 8.205], [1.712, 4.614, 7.345], [3.032, 2.526, 6.612], [6.487, 8.022, 6.156], [5.645, 2.652, 6.094], [3.798, 6.454, 9.736], [9.346, 2.083, 6.069], [3.34, 6.514, 8.185], [2.411, 8.58, 6.159], [6.914, 4.845, 7.353], [6.862, 10.149, 12.311], [8.411, 7.38, 7.892], [0.513, 9.538, 9.76], [9.504, 10.2, 11.696], [1.685, 2.557, 10.417], [0.404, 7.352, 8.288], [8.251, 6.157, 5.569], [1.647, 2.975, 7.367], [6.047, 0.08, 6.003], [3.054, 8.451, 11.886], [5.942, 1.275, 8.339], [7.373, 3.295, 11.12], [10.173, 9.781, 5.744], [6.0, 10.391, 9.195], [8.738, 3.546, 5.585], [5.014, 10.512, 10.457], [0.667, 8.96, 8.309], [5.858, 3.338, 11.732], [1.765, 9.444, 11.942], [4.675, 1.18, 12.682], [1.017, 2.407, 19.171], [2.211, 5.098, 23.71], [9.208, 5.092, 23.716], [0.459, 0.957, 23.418], [0.464, 7.682, 24.811], [7.445, 8.707, 21.156], [4.005, 9.948, 19.638], [7.462, 6.207, 23.431], [9.033, 0.768, 19.662], [7.462, 0.958, 23.425], [5.713, 6.538, 25.242], [0.443, 3.679, 23.227], [3.96, 2.429, 24.811], [5.743, 10.05, 21.586], [2.209, 1.289, 25.228], [2.192, 4.637, 13.24], [5.708, 3.726, 25.196], [0.415, 10.284, 19.707], [2.219, 8.982, 25.174], [3.978, 8.931, 23.223], [0.455, 2.43, 24.81], [5.7, 7.538, 21.315], [3.969, 7.684, 24.811], [0.37, 5.831, 12.025], [9.215, 8.979, 25.188], [7.495, 4.834, 19.741], [2.215, 6.542, 25.234], [2.202, 3.728, 25.177], [5.714, 10.344, 23.707], [0.401, 8.795, 21.107], [9.211, 1.284, 25.236], [3.963, 0.958, 23.416], [5.719, 8.98, 25.186], [7.487, 3.394, 21.116], [5.703, 0.762, 19.95], [5.714, 5.093, 23.719], [4.23, 8.543, 16.994], [4.029, 3.397, 21.107], [2.265, 4.832, 21.377], [5.76, 6.047, 19.892], [5.705, 1.284, 25.234], [9.258, 4.805, 21.585], [2.492, 10.944, 17.697], [7.458, 2.43, 24.818], [7.304, 2.032, 19.57], [9.21, 10.343, 23.709], [7.396, 9.99, 19.54], [9.217, 6.536, 25.24], [3.968, 3.679, 23.23], [0.293, 4.823, 19.534], [3.966, 6.206, 23.426], [2.249, 0.807, 19.809], [4.564, 4.434, 19.359], [5.677, 4.818, 21.6], [7.594, 9.268, 16.283], [9.201, 3.727, 25.194], [7.456, 3.677, 23.233], [2.212, 10.348, 23.703], [9.113, 10.094, 21.52], [0.46, 6.204, 23.425], [3.915, 8.591, 21.12], [10.274, 10.023, 15.357], [0.548, 3.417, 21.049], [9.166, 7.551, 21.404], [5.881, 6.296, 17.723], [2.228, 10.079, 21.535], [1.981, 6.207, 19.857], [0.353, 7.391, 19.559], [0.458, 8.929, 23.225], [7.466, 7.684, 24.818], [9.174, 6.118, 19.952], [7.468, 8.928, 23.228], [9.221, 0.878, 17.684], [5.686, 2.25, 21.418], [3.93, 6.421, 17.108], [2.241, 5.55, 17.932], [4.307, 4.118, 16.341], [3.866, 7.044, 19.585], [1.082, 3.797, 17.639], [7.304, 7.741, 17.468], [8.847, 10.645, 16.03], [8.624, 4.168, 11.744], [7.865, 5.294, 15.134], [9.808, 3.772, 16.575], [2.126, 7.608, 21.361], [5.15, 3.045, 17.837], [4.013, 2.019, 19.505], [8.286, 4.675, 16.646], [4.004, 10.329, 16.976], [8.234, 1.322, 14.972], [2.244, 2.258, 21.355], [9.348, 2.31, 20.994], [3.255, 6.048, 15.147], [7.477, 7.385, 19.533], [3.931, 10.789, 15.366], [8.776, 6.146, 17.693], [1.865, 3.406, 15.704], [3.132, 4.299, 14.844]]}, "run_times": ["melt and quench of 2 cells with the learned potential PET-MAD, 64 runs (170 atoms): 1,964 to 9,350 s each on 4 vCPUs (AMD EPYC, Intel Xeon).", "r²SCAN relaxation, 128 runs (170 atoms): 116 to 1,309 s each on 16 vCPUs (AMD EPYC, Intel Xeon).", "HSE06 single point, 4 runs (170 atoms): 805 to 995 s each on 16 vCPUs (Intel Xeon)."]}